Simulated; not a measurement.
{"formula": "SrHg2O2Cl2", "space_group": "P2_1/c", "property": "Bader charges", "method": {"name": "r²SCAN, with Bader's analysis of the density", "program": "our DFT code", "known_error": "In our tests on over 100 crystals, our DFT code's and VASP's mean charges of an element differed by 0.01 e in the median, and by about 0.3 e at most, in perchlorates, where our DFT code's match a calculation with all the electrons."}, "notes": ["A Bader charge is not an oxidation state: in a salt it's usually smaller, and in an alloy it also counts how the atoms share the space.", "Our own script averages the atoms' charges, and gives any maximum of the density on a bond between two like atoms of a non-metal or metalloid to those atoms.", "The values leave out spin–orbit coupling.", "The remaining notes are on the crystal's structure and ground state.", "The gap in r²SCAN is typically 20 to 30% too narrow, by our tests."], "structure": {"cell": {"a": 8.297, "b": 7.104, "c": 11.599, "beta": 122.3}, "sites": [["Sr", "4e", 0.1525, 0.1236, 0.3754], ["Hg", "4e", 0.2331, 0.5628, 0.6054], ["Hg", "4e", 0.3968, 0.6695, 0.3657], ["O", "4e", 0.1521, 0.6826, 0.7289], ["O", "4e", 0.3268, 0.0768, 0.9975], ["Cl", "4e", 0.0925, 0.1776, 0.6273], ["Cl", "4e", 0.4572, 0.6028, 0.1136]], "relaxed_in": "r²SCAN", "starting_structure": "a calculated one from the Materials Project"}, "values": {"mean_charges_e": {"Sr": 1.66, "Hg": 0.95, "O": -1.04, "Cl": -0.75}, "mean_basin_volumes_Å3": {"Sr": 17.8, "Hg": 21.2, "O": 14.2, "Cl": 27.9}}, "ground_state": {"method": "r²SCAN", "program": "our DFT code", "energy_above_hull_meV_per_atom": 0, "magnetic_order": "none"}, "run_times": {"this_property": ["Our DFT code, r²SCAN single point with Bader charges (28 atoms, 72 k-points): 23 s on 16 vCPUs (Intel Xeon)."]}}